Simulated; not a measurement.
{"formula": "LaAgO3", "space_group": "Pbcm", "property": "Seebeck coefficient against doping and temperature", "of": {"carriers": "holes"}, "method": {"name": "Boltzmann equation at a constant relaxation time, on r²SCAN's bands with spin–orbit coupling", "program": "The DFT code and BoltzTraP2 26.3.1", "known_error": "In our only tests with gaps over 1 eV in r²SCAN, on three oxides and TiCoSb, whose gaps reach 2.2 eV, it fell short of all 14 measured coefficients, typically by a third. Our checks add no k-points between the lines that a note describes, so a value can occasionally be off by several times what they show, above all where many bands cross near an edge, as in a supercell."}, "notes": ["Each mass is that of one parabolic band with as many holes and the same conductivity or Seebeck coefficient.", "The values without an axis are for grains of all orientations side by side.", "While one sign of carrier conducts, the coefficient depends on how the relaxation time changes with energy, and not on its length. The second set of values has scattering in proportion to the density of states, which in doped crystals missed measurements by more, nearly always falling short, and sometimes had the wrong sign.", "Doping only moves the Fermi level in the static crystal's bands, which is crude at 10²¹ per cm³. Phonon drag and polarons are left out, and whether the crystal can be so doped or so heated isn't calculated.", "The remaining notes are on the crystal's structure and ground state.", "In our tests on oxides and fluorides of Cu or Ag that is beyond divalent, the gap in r²SCAN was typically 45 to 65% narrower than HSE06's, which may itself be too wide."], "caution": "Some of these results are doubtful; see the notes after them.", "structure": {"cell": {"a": 4.018, "b": 13.094, "c": 5.7}, "sites": [["Ag", "4d", 0.0773, 0.1721, 0.25], ["La", "4d", 0.2623, 0.9182, 0.25], ["O", "4c", 0.8305, 0.25, 0], ["O", "8e", 0.255, 0.0796, 0.0068]], "relaxed_in": "r²SCAN", "starting_structure": "a calculated one from the Open Quantum Materials Database"}, "values": {"net_doping_per_cm3": [1e+18, 1e+19, 1e+20, 1e+21], "seebeck_coefficient_microvolt_per_K": {"300 K": [682, 483, 287, 111], "600 K": [765, 567, 369, 179], "900 K": [792, 611, 414, 219]}, "seebeck_coefficient_with_scattering_by_density_of_states_microvolt_per_K": {"300 K": [636, 438, 243, 70], "600 K": [712, 514, 316, 125], "900 K": [744, 560, 362, 166]}, "seebeck_coefficient_by_axis_microvolt_per_K": {"a": {"300 K": [696, 498, 302, 130], "600 K": [793, 595, 398, 209], "900 K": [816, 643, 445, 250]}, "b": {"300 K": [681, 482, 286, 106], "600 K": [756, 558, 360, 168], "900 K": [795, 599, 401, 205]}, "c": {"300 K": [679, 481, 285, 112], "600 K": [766, 568, 370, 182], "900 K": [782, 613, 415, 220]}}, "conductivity_over_relaxation_time_1e18_per_ohm_m_s": {"300 K": [0.011, 0.11, 1.1, 9.7], "600 K": [0.0086, 0.086, 0.85, 7.7], "900 K": [0.0065, 0.064, 0.63, 5.8]}, "conductivity_over_relaxation_time_by_axis_1e18_per_ohm_m_s": {"a": {"300 K": [0.0033, 0.033, 0.33, 3.2], "600 K": [0.003, 0.03, 0.3, 2.9], "900 K": [0.0026, 0.026, 0.26, 2.5]}, "b": {"300 K": [0.015, 0.15, 1.5, 13], "600 K": [0.011, 0.11, 1.1, 9.8], "900 K": [0.008, 0.079, 0.78, 7.1]}, "c": {"300 K": [0.015, 0.15, 1.5, 13], "600 K": [0.012, 0.12, 1.2, 10], "900 K": [0.0089, 0.087, 0.86, 8.0]}}, "undoped_seebeck_coefficient_microvolt_per_K": {"900 K": null}, "undoped_seebeck_coefficient_with_scattering_by_density_of_states_microvolt_per_K": {"900 K": null}, "undoped_seebeck_coefficient_by_axis_microvolt_per_K": {"a": {"900 K": null}, "b": {"900 K": null}, "c": {"900 K": null}}, "undoped_conductivity_over_relaxation_time_1e18_per_ohm_m_s": {"900 K": 0.0012}, "undoped_conductivity_over_relaxation_time_by_axis_1e18_per_ohm_m_s": {"a": {"900 K": 0.00059}, "b": {"900 K": null}, "c": {"900 K": 0.0021}}, "undoped_carriers_of_each_sign_per_cm3": {"900 K": 9.8e+16}, "fermi_level_below_the_valence_band_top_eV": {"300 K": [-0.14, -0.08, -0.02, 0.07], "600 K": [-0.35, -0.23, -0.11, 0.03], "900 K": [-0.58, -0.4, -0.22, -0.03]}, "conductivity_mass_in_electron_masses": {"300 K": [2.5, 2.5, 2.6, 2.9], "600 K": [3.3, 3.3, 3.3, 3.6], "900 K": [4.4, 4.4, 4.4, 4.8]}, "seebeck_mass_in_electron_masses": {"300 K": [4.3, 4.3, 4.3, 4.1], "600 K": [4.1, 4.1, 4.1, 4.0], "900 K": [3.9, 3.9, 3.9, 3.8]}, "highest_power_factor_over_relaxation_time_1e10_W_per_m_K2_s": {"300 K": 13, "600 K": 25, "900 K": 28}, "doping_at_that_power_factor_per_cm3": {"300 K": 5e+20, "600 K": 1e+21, "900 K": 1e+21}, "seebeck_coefficient_at_that_power_factor_microvolt_per_K": {"300 K": 158, "600 K": 179, "900 K": 219}, "gap_of_these_bands_eV": 1.54}, "ground_state": {"method": "r²SCAN", "program": "dft", "energy_above_hull_meV_per_atom": 0, "magnetic_order": "none"}, "notes_on_the_results": {"notes": ["The undoped crystal's own electrons and holes change the coefficient by 10 μV/K or more up to 10¹⁸ per cm³ at 900 K, and the second set's often at heavier doping and lower temperature too. Those values hang on the gap, and on giving electrons and holes the same relaxation time. r²SCAN usually makes a gap too narrow.", "The bands have a gap of 1.54 eV, against a gap of 1.55 eV without spin–orbit coupling. r²SCAN puts empty f bands too low and filled ones too high, so these results would be unreliable if the narrow f bands of La lay near a band edge, which this calculation doesn't tell.", "The sums count the calculated bands' states within 1.2 eV of the band edges, with BoltzTraP2's limit on the Fermi function's argument (fd._FD_XMAX) set to 60. For the second set, our script finds the mean squared velocity at each energy in bins of 0.005 meV, on up to eight randomly shifted k-meshes.", "BoltzTraP2 interpolated the bands from 747 k-points that symmetry leaves distinct, and misses further points near the edges by about 2 meV. The crystal's lattice planes lie up to 13.1 Å apart, so each k-point near a band edge was put on a line of 16 across the zone, at right angles to those planes. As a check, the sums were repeated with lines of half as many, and with a Fourier series that is smoother from one line to the next, each time with other random shifts. That changes the given tables of Seebeck coefficients and conductivities by 5% or less, with a coefficient's size taken as at least 86 μV/K and at most 500. Any that it changes by over 5%, or doesn't give, is null, as is an axis's coefficient wherever its conductivity is. So is any mass or power factor that rests on one, or itself changes by over 10%, or whose best doping isn't settled.", "The undoped values hang on the gap, and the coefficient above all on the assumption that electrons and holes have the same relaxation time. At 900 K they hold only for a perfect crystal, since a real one's defects can outnumber so few carriers. At 300 and 600 K so few carriers cross the gap that they aren't given.", "The highest power factor is sought among the dopings of 10¹⁷ to 10²¹ per cm³ that give the coefficient the carriers' own sign, and leave the Fermi level within 0.5 eV of the gap. At 600 and 900 K it is still rising at one of those limits.", "The remaining notes are on the crystal's structure and ground state.", "Learned potentials relaxed some other structures of this formula and put them higher, and DFT didn't calculate them, so one may still be lower."]}, "run_times": {"this_property": ["r²SCAN+SOC single point with band energies, 3 runs (20 atoms, 32 k-points): from 20 s (bands at 36 k-points) to 48 s (bands at 131 k-points) on 16 vCPUs (AMD EPYC), summing to 1.7 min.", "r²SCAN+SOC single point with band energies, 3 runs (20 atoms, 32 k-points): from 2.0 min (bands at 184 k-points) to 6.3 min (bands at 183 k-points) on 16 vCPUs (Intel Xeon), summing to 12 min.", "BoltzTraP2, band interpolation and Boltzmann transport, 3 runs (20 atoms, 20 bands): from 16 s (408 irreducible k-points) to 26 s (747 irreducible k-points) on 4 vCPUs (AMD EPYC), summing to 66 s.", "Together these used 3.7 vCPU-hours."]}}